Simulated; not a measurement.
{"formula": "LaRhIrAs2", "space_group": "P4/nmm", "property": "orbital make-up of the electronic states", "method": {"name": "r²SCAN, with Löwdin's projections of the states", "program": "our DFT code", "known_error": "In our tests on 61 crystals, our DFT code and VASP agreed within 0.05 eV on a centre and 1 point on a share nine times in ten, but another choice of orbitals often changes a share by 10 to 60% of itself, and typically moves a centre by 0.1 eV, or by 0.3 for an early metal's d and 0.7 for a metal's p."}, "notes": ["Our DFT code projects the states on free atoms' orbitals, made orthogonal by Löwdin's method, and our own script averages over energy, so counts and shares are approximate.", "A shell's centre is the mean energy of the middle 80% of its filled states, over all its element's atoms, and its marks are the means around their 10% and 90% points. Its count includes its share of the bonds, so a formally empty shell has one too.", "Energies are from the Fermi level, and states are counted down to −12 eV, or −17 for La 5d, As 4s and As 4p. A shell may have gaps between its marks, so its centre is a mean and needn't be a level. Weight in a distant band can pull a mark far out, and the centre too.", "Densities of states are of both spins, and are converged to about 5%, except beside narrow peaks and in dips. Those at the Fermi level are averaged over about 0.1 eV, so beside a steep edge they take in its tail.", "The rest of the states lies in shells that aren't named, such as most elements' outer s, or in no orbital, as between the atoms. Most metals' empty p shells aren't projected on, so their neighbours' counts and shares take in part of that weight.", "The d shell of La is wide enough to take in part of the neighbours' states, so its weight in the filled states and at the Fermi level can be too high.", "The f shell of La is empty in the free atom, so its count is mixed in from other states, and its weight in the filled states and at the Fermi level depends much on the projection.", "These states are calculated without spin–orbit coupling, which would split Ir 5d.", "The remaining notes are on the crystal's structure and ground state.", "The magnetic orders were compared without spin–orbit coupling, which is strong on Rh, and can change which is lowest."], "caution": "The crystal's structure or ground state is in some doubt; see the notes after the results.", "values": {"filled_shells": {"La 5d": {"electrons_per_atom": 2.2, "centre_eV": -2.89, "lower_mark_eV": null, "upper_mark_eV": -0.4}, "La 4f": {"electrons_per_atom": 0.2, "centre_eV": -2.02, "lower_mark_eV": -5.3, "upper_mark_eV": -0.3}, "Rh 4d": {"electrons_per_atom": 8.3, "centre_eV": -2.72, "lower_mark_eV": -4.9, "upper_mark_eV": -1.1}, "Ir 5d": {"electrons_per_atom": 7.9, "centre_eV": -3.36, "lower_mark_eV": -5.9, "upper_mark_eV": -1.3}, "As 4s": {"electrons_per_atom": 1.5, "centre_eV": -12.06, "lower_mark_eV": -13.1, "upper_mark_eV": -7.2}, "As 4p": {"electrons_per_atom": 3.4, "centre_eV": -4.47, "lower_mark_eV": -6.7, "upper_mark_eV": -1.1}}, "states_at_the_fermi_level_per_eV_per_atom": 0.54, "mean_states_per_eV_per_atom_in_ranges_from_the_fermi_level": {"−1.5 to 0 eV": 0.57, "−0.3 to 0 eV": 0.52, "0 to 0.3 eV": 0.51, "0 to 1.5 eV": 0.39}, "shares_at_the_fermi_level_percent": {"Rh 4d": 28, "As 4p": 23, "La 5d": 22, "Ir 5d": 14, "La 4f": 4, "As 4s": 3, "the rest": 6}, "states_at_the_fermi_level_per_eV_per_atom_of_its_element": {"La 5d": 0.59, "La 4f": 0.11, "Rh 4d": 0.76, "Ir 5d": 0.38, "As 4s": 0.045, "As 4p": 0.31}}, "structure": {"origin_choice": 2, "cell": {"a": 4.379, "c": 9.793}, "sites": [["La", "2c", 0.25, 0.25, 0.2555], ["Rh", "2a", 0.75, 0.25, 0], ["Ir", "2c", 0.25, 0.25, 0.6141], ["As", "2b", 0.75, 0.25, 0.5], ["As", "2c", 0.25, 0.25, 0.8673]], "relaxed_in": "r²SCAN", "starting_structure": "a calculated one from the Open Quantum Materials Database"}, "ground_state": {"method": "r²SCAN", "program": "our DFT code", "energy_above_hull_meV_per_atom": 0, "magnetic_order": "antiferromagnetic", "kind_of_order_is_decided_in_this_method": false}, "notes_on_the_results": {"notes": ["Part of La 5d lies far down, among the s bands, which pull its lower mark down to −9.1 eV, so that isn't given as a value.", "Within 1.5 eV of the Fermi level the density of states, per eV and atom and averaged over about 0.1 eV, is highest (0.93) at the lower end of that range. Within 1.5 eV of the Fermi level it is lowest (0.27) at +0.95 eV.", "The remaining notes are on the crystal's structure and ground state.", "The magnetic order is undecided, since the lowest states are too close to rank with confidence. DFT often gives a metal weak moments that the real one lacks, so this one's may not be real."]}, "run_times": {"this_property": ["Our DFT code, r²SCAN single point with density of states (20 atoms, 192 k-points, 900-point k-mesh for the density of states, spin-polarised): 75 s on 16 vCPUs (AMD EPYC)."]}}